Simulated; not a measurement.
{"formula": "Sr2PtZn", "space_group": "P2_1/m", "property": "optical response and colour of a metal", "method": {"name": "r²SCAN", "program": "dft", "known_error": "In our tests on 21 metals, its reflectance near 633 nm missed the measured one by 4 percentage points in the median, but by 19 to 28 in copper, TiN and AuAl₂, and in an earlier test by 38 in VN."}, "notes": ["The spectrum is that of independent particles, without local fields or spin–orbit coupling. The free electrons' damping isn't calculated, but taken as 0.1 eV. The transitions between bands are smeared by 0.1 eV, and their lifetimes, which would smooth peaks and dips, are left out.", "A reflectance is a flat surface's at normal incidence, and the colour is that of its mirror reflection in daylight. They and ε are means over polarisations. The film is free-standing and has that mean ε, and the sunlight is AM1.5G. The sphere is far smaller than the wavelength, and a value for a range is a mean over photon energy. The dip is the lowest clear local minimum from 390 to 750 nm, and its place is only rough.", "The lowest plasmon is taken as the first energy at which ε₁ rises through zero with an ε₂ under 2, or under 5 if that zero is sharp. The strongest peak of energy loss can lie far higher."], "caution": "The crystal's structure or ground state is in some doubt; see the notes after the results.", "structure": {"cell": {"a": 6.184, "b": 4.428, "c": 8.837, "beta": 108.94}, "sites": [["Sr", "2e", 0.1992, 0.25, 0.4242], ["Sr", "2e", 0.724, 0.25, 0.934], ["Pt", "2e", 0.1693, 0.25, 0.7777], ["Zn", "2e", 0.659, 0.25, 0.2766]], "relaxed_in": "r²SCAN", "starting_structure": "a guess, made by putting other elements into another crystal's structure, and relaxing or resizing it with learned potentials"}, "values": {"unscreened_plasma_energy_of_free_electrons_eV": 3.79, "least_unscreened_plasma_energy_over_polarisations_eV": 2.8, "polarisation_of_plasmon_and_onset": "in the direction in which the crystal conducts best", "lowest_plasmon_eV": 6.64, "interband_onset_eV": null, "reflectance_percent": {"450 nm": 41, "550 nm": 52, "633 nm": 48, "650 nm": 47}, "permittivity_at_633_nm": {"ε1": -2.2, "ε2": 12}, "dip_in_reflectance": {"wavelength_nm": 670, "reflectance_percent": 46}, "interband_ε2": {"0.5 eV": 34, "0.75 eV": 32, "1 eV": 24, "1.25 eV": 17, "1.5 eV": 13, "2 eV": 12, "3 eV": 5.7, "5 eV": 2.8}, "plasmonic_quality_−ε1/ε2_at_633_nm": 0.18, "colour_CIELAB": {"L*": 76, "a*": -6, "b*": 10, "C*": 11}, "sunlight_absorbed_by_an_opaque_piece_percent": 44, "daylight_through_a_10_nm_film_percent": 39, "width_of_hyperbolic_range_eV": 0.0, "absorption_of_a_small_sphere_in_water_um2_per_um3": {"400 to 700 nm": 30, "700 to 1350 nm": 9.6}, "mean_interband_ε2_from_800_to_2500_nm": 23}, "ground_state": {"method": "r²SCAN", "program": "dft", "energy_above_hull_meV_per_atom": 0, "magnetic_order": "none"}, "notes_on_the_results": {"notes": ["The free electrons' plasma energy is 3.79 eV (4.7 along b, 3.7 at 43° from c and 2.8 at 24° from a). The plasmon is given for light polarised in the direction in which the crystal conducts best. With the transitions between bands, the lowest plasmon lies at 6.64 eV, where that polarisation's ε₁ rises through zero and ε₂, with the free electrons' part, is 1.3.", "Up to 8 eV, the mean ε₂ of the transitions between bands has a local peak of 3.1 at 5.8 eV. For light polarised in the direction in which the crystal conducts best, the ε₂ of the transitions between bands is already over 1 at 0.3 eV, the lowest energy that is looked at, so no onset is given. A clear window, in which it stays under 1 just above the plasmon, is looked for only where the plasmon lies under 5 eV.", "At 633 nm, by axis, ε is −5.2 + 16i along b, −1.5 + 12i at 19° from a and −0.03 + 8.6i at 37° from c. Depending on the polarisation, the reflectance runs from 40 to 57%, a contrast of 18 points by the unrounded values.", "Between 0.5 and 5 eV, a small sphere of it in water absorbs with its most prominent peak at 4.96 eV, where its cross-section for each volume is 138 μm² per μm³ and ε is −2.3 + 2.1i for the polarisation that absorbs most. The sphere's plasmon needs ε₁ near −3.5 and a small ε₂.", "From 2.70 eV to 4.38 eV, ε₁ is negative for one polarisation and positive for another, and that is the widest of several such stretches. But to count as hyperbolic it has to be larger in size than ε₂ in both, and no such range is 0.05 eV wide. Within that stretch it comes nearest at 2.96 eV, where ε is −3.5 + 5.7i along b and 2.1 + 4.9i at 45° from c.", "The remaining notes are on the crystal's structure and ground state.", "Learned potentials relaxed some other structures of this formula and put them higher, and DFT didn't calculate them, so one may still be lower."]}, "run_times": {"this_property": ["r²SCAN single point with independent-particle optics (8 atoms, 270 k-points, 135-point k-mesh for the optics, 145 bands, k·p interpolation between the k-points): 2.0 min on 4 vCPUs (AMD EPYC)."]}}